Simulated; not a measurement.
{"formula": "Rb2CuCl4", "space_group": "Cmce", "property": "magnetic ordering temperature, exchange couplings and magnons", "method": {"name": "r²SCAN+U+rVV10 (U = 3 eV on Cu) fit to collinear orders' energies, with a classical Monte Carlo", "program": "The DFT code and UppASD 6.0.2", "known_error": "Our tests had too few crystals with such spins to give its error."}, "notes": ["These values belong to the calculated collinear order, which may well not be the real one, and another order would have others.", "The couplings are from the energies of collinear orders, with the relaxed crystal held. 14 runs were made, in cells of up to 28 atoms. The k-meshes have 12 to 36 points.", "Without a U, this fit gave KCuF₃ five times its measured temperature, so with spins on Cu its temperatures may be far too high.", "The Curie–Weiss temperature is much rougher than an ordering temperature, and can have the wrong sign where couplings compete.", "A coupling's neighbours are the number of such pairs that an atom of its first site has, on average.", "With the same couplings, quantum spins S would have mean-field and Curie–Weiss temperatures (S + 1)/S times as large as these classical ones.", "With a U the couplings and magnons may still be too strong. Classical spins order too low, which can hide that in the temperature.", "The remaining notes are on the crystal's structure and ground state.", "In our tests on five chlorides and bromides, the gap in r²SCAN with a U was up to 1.5 eV too narrow.", "r²SCAN+U+rVV10 can choose the wrong magnetic order, or give one to a crystal that really has none."], "caution": "Some of these results are doubtful; see the notes after them.", "values": {"curie_temperature_K": 20, "mean_field_temperature_K": 48, "curie_weiss_temperature_K": 48, "model_keeps_the_order": true, "magnon_bandwidth_meV": 49, "mean_spins_with_what_they_induce_μB": {"Cu": 1.0}, "chief_couplings": [{"pair": "Cu–Cu", "distance_Å": 4.99, "neighbours": 4, "J_meV": 3.07}]}, "structure": {"cell": {"a": 15.555, "b": 7.063, "c": 7.063}, "sites": [["Rb", "8d", 0.3606, 0, 0], ["Cu", "4a", 0, 0, 0], ["Cl", "8d", 0.152, 0, 0], ["Cl", "8f", 0, 0.2269, 0.2269]], "relaxed_in": "r²SCAN+U+rVV10 (U = 3 eV on Cu)", "starting_structure": "a measured one from the Crystallography Open Database"}, "ground_state": {"method": "r²SCAN+U+rVV10", "program": "dft", "energy_above_hull_meV_per_atom": 0, "magnetic_order": "ferromagnetic", "kind_of_order_is_decided_in_this_method": false}, "notes_on_the_results": {"notes": ["They are fitted to E = −Σ J e·e over pairs of unit vectors, so a positive J favours parallel spins. There are 5 couplings, out to 8.5 Å, which take in those of longer bonds. Of the couplings, 4 are too small to tell from none, and taken as none. The fit misses the energies by 0.67 meV per spin, where those energies span 13 meV per spin. So large a misfit could hide weak couplings that matter, so the results are rough.", "All of one atom's couplings add up to: Cu +12.3 meV.", "In the model this order is stable against every small turn, so no spiral, canting or other order lies lower.", "In one direction its order has next to no stiffness, since its layers or chains are hardly coupled or since couplings cancel, and a lone layer or chain of such spins never quite orders. So the Monte Carlo's figure is only an estimate: the temperature at which the order spreads across the finite sample that was simulated, or across one of its layers. Whether and where the real crystal orders would depend on its anisotropy and on quantum fluctuations, which are left out.", "The magnons are from linear spin-wave theory without anisotropy, and some spins twist almost freely, at least in one direction, so no stiffness is given for the long waves.", "The remaining notes are on the crystal's structure and ground state.", "The magnetic order is undecided, since the lowest states are too close to rank with confidence."]}, "run_times": {"this_property": ["r²SCAN+U+rVV10 single point, 13 runs (spin-polarised): from 11 s (14 atoms, 36 k-points) to 21 s (28 atoms, 18 k-points) on 16 vCPUs (AMD EPYC), summing to 3.6 min.", "r²SCAN+U+rVV10 single point (14 atoms, 36 k-points, spin-polarised): 24 s on 4 vCPUs (AMD EPYC).", "UppASD, classical Heisenberg Monte Carlo temperature scan with the model's ground state and spin waves (2 spins and 4 couplings per cell, supercells of some thousands of spins): 56 s on 16 vCPUs (AMD EPYC).", "Together these used 75 vCPU-minutes."]}}